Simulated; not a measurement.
{"formula": "La2N2S", "space_group": "C2/c", "property": "Bader charges", "method": {"name": "r²SCAN, with Bader's analysis of the density", "program": "our DFT code", "known_error": "In our tests on over 100 crystals, our DFT code's and VASP's mean charges of an element differed by 0.01 e in the median, and by about 0.3 e at most, in perchlorates, where our DFT code's match a calculation with all the electrons."}, "notes": ["A Bader charge is not an oxidation state: in a salt it's usually smaller, and in an alloy it also counts how the atoms share the space.", "Our own script averages the atoms' charges, and gives any maximum of the density on a bond between two like atoms of a non-metal or metalloid to those atoms."], "structure": {"cell": {"a": 13.891, "b": 4.204, "c": 6.689, "beta": 101.44}, "sites": [["La", "8f", 0.1432, 0.2147, 0.146], ["N", "8f", 0.221, 0.366, 0.5303], ["S", "4e", 0, 0.7248, 0.25]], "relaxed_in": "r²SCAN", "starting_structure": "a calculated one from the Alexandria database"}, "values": {"mean_charges_e": {"La": 1.83, "N": -1.13, "S": -1.39}, "mean_basin_volumes_Å3": {"La": 20.3, "N": 13.1, "S": 29.1}}, "ground_state": {"method": "r²SCAN", "program": "our DFT code", "energy_above_hull_meV_per_atom": 0, "magnetic_order": "none"}, "notes_on_the_results": {"notes": ["The remaining notes are on the crystal's structure and ground state.", "At its size, the gap in r²SCAN is typically 20 to 40% too narrow, by our tests, and can be under half the real one."]}, "run_times": {"this_property": ["Our DFT code, r²SCAN single point with Bader charges (10 atoms, 225 k-points): 21 s on 4 vCPUs (AMD EPYC)."]}}